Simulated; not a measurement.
{"fragment": "CHC(CF3)(O)O", "formula": "C3HO2F3", "face": "Ir(100)", "about": "Part of a network of reactions for the thermal atomic layer deposition of Ir on itself. The slab was cut from the crystal at rev-vdW-DF2's lattice (a = 3.859 Å), and is 7.7 Å thick, with its lowest 60% of atoms held. In rev-vdW-DF2 its surface energy is 22% above that of the lowest face that was tried, (111). In rev-vdW-DF2's tests of this slab with Cl, CO and an adatom, a finer k-mesh than the energies' moved an energy of adsorption by up to 0.009 eV (0.5%), a wider cell (where the site was the same) by 0.02 eV (0.9%), and more held layers by 0.06 eV (3.3%), where the percentages are of those energies' mean size. This face is as it was cut. A real clean Ir(100) takes on a denser, nearly hexagonal top layer, which many adsorbates undo, and which wasn't calculated.", "method": "Plane-wave PAW DFT. rev-vdW-DF2 made the structures and vibrations, from starts that learned potentials proposed, and r²SCAN+rVV10, optB88-vdW and RPBE are single points on those structures. optB88-vdW is close kin to rev-vdW-DF2, so their agreement shows little, and RPBE has no dispersion, so it binds large fragments too weakly. A star marks what is adsorbed. Each fragment is alone in its cell on a clean face, where a film that grows is crowded and rough. Energies are electronic, with no zero-point energy unless they say so. The slab is Ir80, with its lowest 48 atoms held, in a cell of 1.19 nm² by 25 Å, with a dipole correction. Its k-mesh is 2×2 shifted for structures and 3×3 shifted for energies, which are extrapolated from a Gaussian smearing of 0.2 eV. Each energy had a search for lower electronic states. rev-vdW-DF2's also tested for a magnet, and the other methods have spin only where it found one. Free molecules and solids were relaxed in rev-vdW-DF2 too, in cells and meshes of their own, and each method has one cutoff for them and the slab. Atoms count as bonded within 1.22 times the sum of their covalent radii plus 0.1 Å, and hollows of different stacking aren't told apart. Wavenumbers are with the slab held still, so by the reduced mass the stretch of a bond to one of its atoms is too low, by up to about half where that atom is much the lighter.", "search": "The learned potential PET-MAD relaxed 112 starts, which were made by docking it at random sites. It then tried 96 changes to the lowest. Another learned potential relaxed 144 more starts. DFT relaxed 4 of the proposed structures.", "known_errors": ["Against 9 binding energies of H, O and small molecules on Ru, Rh and Ir, derived from measurements, the mean absolute error was 0.33 eV (29% of the mean size) in rev-vdW-DF2, 0.49 (43%) in r²SCAN+rVV10, 0.33 (29%) in optB88-vdW and 0.29 (25%) in RPBE. In rev-vdW-DF2, all of them were too strong. RPBE's error is mostly that of NH₃ and two alkanes, which it binds too weakly or not at all. In rev-vdW-DF2, 7 differences between them of over 0.2 eV (0.61 on average) were 25% off, and 100% had the right sign. So rev-vdW-DF2 missed our pass mark (0.2 eV and 25%, with differences under 50% off and 85% right in sign). Trends between faces are barely tested. No measured case had a halogen, a precursor or a large ligand, or was on Mo or a compound.", "A random 75 early fragments were searched again, about three times as hard and from another seed. In rev-vdW-DF2 that found a state over 0.1 eV lower (3% of a mean formation energy) in 6 of them, by at most 0.8 eV. The larger ones among them had had about 50 to 65 starts on PET-MAD, where later ones have 112."], "first_starts_that_became_something_else_on_PET-MAD": {"CHC(CF3)O* + O*": 26, "CF3C(O)CHO*": 4, "cyclo[C(CF3)(O)CHO]*": 4, "CF3C(O)CO* + H*": 1, "others": 5}, "formation_energy_eV": {"reaction": "3 CH4(g) + 2 H2O(g) + 3 HF(g) → CHC(CF3)(O)O* + 9 H2(g)", "rev-vdW-DF2": 4.98, "r²SCAN+rVV10": 5.13, "optB88-vdW": 4.82, "RPBE": 7.16, "range": "2.34 eV, 42% of their mean size (0.31 eV without RPBE)", "signs": "agree"}, "in_rev-vdW-DF2": {"bonded": "C to 2 Ir; O to 1 Ir; O to 2 Ir", "bonds_to_the_slab_Å": {"C1–Ir(s)": [2.01, 2.13], "O4–Ir(s)": [2.03], "O5–Ir(s)": [2.03, 2.12]}, "own_bonds_Å": {"C1–H2": 1.1, "C1–C3": 1.53, "C3–O4": 1.34, "C3–O5": 1.51, "C3–C6": 1.55, "C6–F7": 1.34, "C6–F8": 1.35, "C6–F9": 1.35}, "bader_charge_e": -1.09, "bader_charges_e": {"C1": -0.26, "H2": 0.08, "C3": 0.98, "O4": -0.99, "O5": -0.83, "C6": 1.79, "F7": -0.62, "F8": -0.62, "F9": -0.62}, "work_function_eV": {"clean": 5.81, "with_it": 6.09}, "d_band_centre_of_the_bonded_atoms_when_clean_eV": -2.02, "largest_move_of_a_slab_atom_Å": 0.26, "wavenumbers_cm-1": "50 65 70 158 196 199 287 333 347 463 485 502 510 543 596 668 679 712 771 819 981 1104 1113 1130 1159 1249 3021", "poses_and_their_eV_above_it_on_the_structures_mesh": [["C to 2 Ir; O to 1 Ir (×2)", -0.03], ["C to 2 Ir; O to 1 Ir; O to 2 Ir", 0.0], ["C to 2 Ir; O to 2 Ir (×2)", 0.19], ["C to 2 Ir; O to 2 Ir (×2)", 0.2]], "structure_Å": "C1 0.00 0.00 1.65; H2 -0.05 -0.83 2.36; C3 0.29 1.38 2.25; O4 -0.59 2.38 2.01; O5 1.63 1.61 1.59; C6 0.59 1.35 3.77; F7 1.04 2.54 4.21; F8 -0.53 1.04 4.46; F9 1.52 0.41 4.06; Ir(s) 1.60 -0.03 0.24; Ir(s) -1.17 0.01 0.02; Ir(s) -1.13 2.79 0.10; Ir(s) 1.67 2.91 0.04"}, "run_times": ["a search for a fragment's poses with the learned potential PET-MAD (89 atoms): 782 s on 16 vCPUs (Intel Xeon).", "relaxations with a learned potential, and not DFT (89 atoms): 24 s on one shared H100.", "rev-vdW-DF2 relaxation of a slab, 5 runs (80 to 89 atoms): 58 to 430 s each on 16 vCPUs (AMD EPYC, Intel Xeon).", "rev-vdW-DF2 single point on a slab, with a search for lower electronic states, 4 runs (80 to 89 atoms): 29 to 1,098 s each on 16 vCPUs (AMD EPYC, Intel Xeon).", "r²SCAN+rVV10 single point on a slab, with a search for lower electronic states, 2 runs (80 to 89 atoms): 193 to 276 s each on 16 vCPUs (AMD EPYC).", "optB88-vdW single point on a slab, with a search for lower electronic states, 2 runs (80 to 89 atoms): 49 to 266 s each on 16 vCPUs (AMD EPYC, Intel Xeon).", "RPBE single point on a slab, with a search for lower electronic states, 2 runs (80 to 89 atoms): 56 to 79 s each on 16 vCPUs (AMD EPYC).", "rev-vdW-DF2 force constants of an adsorbate by finite differences in the DFT code, 2 runs (89 atoms): 806 to 1,318 s each on 16 vCPUs (AMD EPYC, Intel Xeon)."]}